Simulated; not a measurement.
{"formula": "BeSnP2", "space_group": "I-42d", "property": "point defect", "of": {"defect": "interstitial H"}, "method": {"name": "HSE06 supercell at one k-point, with the atoms held where r²SCAN left them after a search in PBEsol, and corrected for its size", "program": "VASP 6.6.1, with our DFT code for the band gap and the permittivities, and pydefect 0.10.1 for the correction", "known_error": "This sort of defect wasn't checked systematically, but donors' levels deeper than 0.1 eV were 0.3 eV from measured ones on average, and anion vacancies' 0.5 eV."}, "notes": ["Charges from +1 to −1 were calculated, in a supercell of 48 atoms whose images lie 10.1 Å apart. There, at one mean-value k-point, away from Γ, VASP relaxed ten defect structures with PBEsol, and then, with r²SCAN, the best at each charge that the defect held. A relaxation stops, often at its first step in the second functional, once it is predicted to gain under 4 meV more in the first or 8 meV in the second, and that gain is counted. One that runs out of steps may have up to 50 meV left. The size correction (after Kumagai and Oba) uses a static permittivity of 11.7 to 11.8 by axis.", "Only its likeliest places were calculated, so a lower one may have been missed. Only the nearest neighbours are listed, so longer bonds may be left out.", "The remaining notes are on the crystal's structure and ground state.", "The gap in r²SCAN is typically 20 to 30% too narrow, by our tests."], "values": {"host_band_gap_eV": 1.64, "stable_charges": [1, -1], "transition_levels": [{"charges": "+1/-1", "above_valence_band_eV": 1.2, "below_conduction_band_eV": 0.44}]}, "structure": {"cell": {"a": 5.408, "c": 10.874}, "sites": [["Be", "4a", 0, 0, 0], ["Sn", "4b", 0, 0, 0.5], ["P", "8d", 0.1986, 0.25, 0.125]], "relaxed_in": "r²SCAN", "starting_structure": "a calculated one from the Materials Project"}, "ground_state": {"method": "r²SCAN", "program": "our DFT code", "energy_above_hull_meV_per_atom": 5, "magnetic_order": "none"}, "notes_on_the_results": {"notes": ["VASP then ran HSE06 on three of the defect's structures and on the perfect cell, with the atoms held. Those are the states that were stable in r²SCAN or might become so, and the hybrid hasn't tested any other charge. The valence-band top is the perfect cell's highest level, moved by r²SCAN's step from its k-point to the true top, and the gap of 1.6 eV is HSE06's by our DFT code. These values leave out spin–orbit coupling, which narrows the ground state's gap by 0.03 eV.", "As the Fermi level rises through the gap, the defect's charge goes from +1 to −1. (+1/−1) lies 1.20 eV above the valence-band top and 0.44 eV below the conduction-band bottom. It takes more than one electron at once (negative U), and there the charge 0 lies 0.36 eV higher.", "Counting from the valence-band top, the study from r²SCAN's energies, in the same gap, has (+1/−1) at 1.15 eV.", "At a charge of +1, it has 1 P at 1.43 Å. At a charge of −1, it has 1 P at 1.45 Å."]}, "run_times": {"this_property": ["Our DFT code, r²SCAN single point (8 atoms, 75 k-points): 6 s on 4 vCPUs (Intel Xeon Platinum 8488C).", "Our DFT code, HSE06 single point with band energies (8 atoms, 5×5×5 k-mesh, bands at 3 k-points): 62 s on 16 vCPUs (AMD EPYC).", "Our DFT code, r²SCAN single point with band energies (8 atoms, 147 k-points, bands at 4 k-points): 7 s on 4 vCPUs (AMD EPYC).", "Our DFT code, r²SCAN DFPT Γ-point phonons, permittivity and Born charges with their ground state (8 atoms, 147 k-points, 8×8×8 k-mesh for the density and further k-points of its own for the field's response): 29 s on 16 vCPUs (AMD EPYC).", "pydefect, finite-size charge corrections, 12 runs: 2 to 3 s each on 4 vCPUs (AMD EPYC), summing to 26 s.", "Its runs, timed or not, include those on the perfect crystal, and the semilocal search for the defect's structures."]}}